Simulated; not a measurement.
{"formula": "VFe2Ni", "space_group": "P4/mmm", "property": "magnetocrystalline anisotropy and orbital moments", "method": {"name": "r²SCAN with spin–orbit coupling, in the projected form, by second variation, summed by tetrahedra, without the spins' canting", "program": "dft", "known_error": "On 20 ferromagnetic metals in our tests, given their measured structures and orders, it had the measured easy direction for 16 and the anisotropy constant within a factor of two for 10, but another order can reverse its sign. r²SCAN has no unique form for spins that can tilt. On 60 random magnets with small cells, in the DFT code but with smearing, older PAW data and coarser k-meshes, the spin–orbit part in its multicollinear form, which we trust less, differed from the projected form's by a median of 21%, and had the other sign for 6."}, "notes": ["In the calculated order, spins are opposed in all of the Fe–V pairs at 2.54 Å and in none of the Fe–Fe pairs at 2.55 Å. The real crystal's pattern can be another.", "The anisotropy field is 2K/M, the magnetic hardness is √(K/μ₀M²), and the bound on the energy product is for a coercivity as large as that field.", "The anisotropy is for 0 K, and includes the dipolar energy. We haven't tested the orbital moments against measurements.", "The remaining notes are on the crystal's structure and ground state.", "r²SCAN puts the magnetic metals Cr, Fe and Co too low in energy beside many of their compounds, so one that has been made can seem unstable, most of all where that element is among its competing phases.", "r²SCAN can give a metal moments that are too large, or that the real one lacks, and can choose the wrong order."], "caution": "The crystal's structure or ground state is in some doubt; see the notes after the results.", "structure": {"cell": {"a": 3.603, "c": 3.58}, "sites": [["V", "1a", 0, 0, 0], ["Fe", "2e", 0, 0.5, 0.5], ["Ni", "1c", 0.5, 0.5, 0]], "relaxed_in": "r²SCAN", "starting_structure": "a calculated one from the Alexandria database"}, "values": {"anisotropy_constant_MJ_per_m3": 0.69, "anisotropy_energy_meV_per_magnetic_atom": 0.067, "easy_axis": "c", "direction_is_clear_of_the_k_point_error": true, "anisotropy_field_T": 2.4, "magnetic_hardness_parameter": 1.3, "bound_on_the_energy_product_kJ_per_m3": 102, "spin_magnetisation_T": 0.72, "orbital_moments_μB": {"spins along c": {"V": -0.011, "Fe": 0.049, "Ni": 0.01}, "spins along a": {"V": -0.02, "Fe": 0.045, "Ni": 0.015}}}, "ground_state": {"method": "r²SCAN", "program": "dft", "energy_above_hull_meV_per_atom": 55, "magnetic_order": "ferrimagnetic"}, "notes_on_the_results": {"notes": ["Spin–orbit coupling is added to the collinear state by second variation. In r²SCAN the spin moments within atomic spheres are V −1.70, Fe 2.46, Ni 0.14 μB. The magnetic atoms are taken to be those of V and Fe.", "The easy axis is c. Spins at right angles to it, along a, cost 0.067 meV per magnetic atom more, so K = 0.69 MJ/m³, to within about 0.01 from the k-points and how they are summed.", "In meV per magnetic atom, the energy along a less that along c is made of +0.116 from spin–orbit coupling in second variation with smearing, −0.001 from removing the smearing and −0.048 from the dipolar fields between the atoms (without a sample's shape). Half the change in each element's spin–orbit energy is V +0.002, Fe +0.105, Ni +0.008. That splits what two elements cause together equally between them, and would add up to the first part if second order were exact.", "Orbital moments are means over a site's atoms, projected on orthogonalised (Löwdin) atomic orbitals, in second variation, and positive where parallel to the atom's spin.", "The dipolar part is summed over the spin density of the run without spin–orbit coupling. It leaves out each atom's field on itself, taking an atom to be all the points that lie nearest to it.", "In its projected form, r²SCAN sees the spin density only along the direction that is being tested, so a tilt of the spins away from that direction has no exchange field. Symmetry lets the spins cant when they lie along some of these directions. The projected form leaves out the energy of that canting, which can exceed the whole anisotropy, and reverse its sign.", "The finest k-mesh has 6,912 points. The directions' energies are summed on it by tetrahedra, which have no smearing but converge more slowly with the k-mesh. The density, the spin and orbital moments and the elements' shares have a Gaussian smearing of 0.1 eV. The PAW data and the cutoff, of 561 eV, are the defaults of the DFT code.", "The remaining notes are on the crystal's structure and ground state.", "Learned potentials relaxed some other structures of this formula and put them higher, and DFT didn't calculate them, so one may still be lower."]}, "run_times": {"this_property": ["r²SCAN single point (4 atoms, 864 k-points, spin-polarised): 19 s on 4 vCPUs (Intel Xeon).", "NumPy and SciPy, dipolar sum over the spin density: 2 s on 4 vCPUs (Intel Xeon).", "r²SCAN single point with force-theorem magnetic anisotropy, continued from the converged state (4 atoms, 864 k-points, 6,912-point k-mesh for the non-self-consistent bands, spin-polarised): 2.3 min on 4 vCPUs (Intel Xeon).", "Together these used 10 vCPU-minutes."]}}